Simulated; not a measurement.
{"formula": "WN", "space_group": "P-6m2", "property": "shifts of the vibrations at Γ with pressure", "method": {"name": "harmonic modes at Γ, from force constants by perturbation theory in r²SCAN, in cells with 2% less and more volume, with the shape and atoms relaxed", "program": "The DFT code, with our own scripts for the modes and their slopes", "known_error": "In our only test on a metal, Sb, the slope was nearly twice the measured one, while in 14 insulators without moments, half of 62 measured slopes, all under 10 cm⁻¹ per GPa, were met within 0.4."}, "notes": ["A Grüneisen parameter is −d ln ν/d ln V, and a slope is that times the frequency over the bulk modulus, both at zero pressure and 0 K.", "In our tests, two codes' Grüneisen parameters differed by up to 0.15 for lines above 170 cm⁻¹, and mostly by up to 0.4 for those from 90 to 150, and none under 90 was compared.", "The k-points can move a metal's low modes far: in our tests a denser mesh raised one by half in one metal, and made a large imaginary one real in another.", "The values leave out spin–orbit coupling.", "The remaining notes are on the crystal's structure and ground state.", "A real form can lie above another if it is made at high pressure or temperature. DFT can also misrank two forms, as r²SCAN puts rutile above anatase, and hcp Co above bcc."], "caution": "Some of these results are doubtful; see the notes after them.", "values": {"highest_mode_slope_cm-1_per_GPa": 3.7, "highest_mode_gruneisen_parameter": 3.07, "least_gruneisen_parameter_of_modes_from_50_cm-1": 1.91, "modes": [{"frequency_cm-1": 458, "symmetry": "E′", "allowed_in": "Raman and infrared", "gruneisen_parameter": 1.91, "slope_cm-1_per_GPa": 2.2, "kinetic_energy_and_motion": "N 93%"}, {"frequency_cm-1": 476, "symmetry": "A2″", "allowed_in": "infrared", "gruneisen_parameter": 3.07, "slope_cm-1_per_GPa": 3.7, "kinetic_energy_and_motion": "N 93%"}], "bulk_modulus_GPa": 399, "percent_change_of_axes_for_1_percent_of_volume": {"a": 0.38, "c": 0.25}}, "measured": ["Measured: bulk modulus 383 GPa.", "Measured: bulk modulus 342 GPa (powder, hydrostatic volume compression)."], "structure": {"cell": {"a": 2.852, "c": 2.891}, "sites": [["W", "1a", 0, 0, 0], ["N", "1d", "1/3", "2/3", 0.5]], "relaxed_in": "r²SCAN", "starting_structure": "a calculated one from the Materials Project"}, "ground_state": {"method": "r²SCAN", "program": "dft", "energy_above_hull_meV_per_atom": 326, "magnetic_order": "none"}, "notes_on_the_results": {"notes": ["If it's really a metal, free electrons largely hide the infrared lines.", "Its harmonic spectrum, by frozen waves, has a mode of 214i cm⁻¹ at K, so the crystal may distort at 0 K, and all of this is for the undistorted structure.", "The remaining notes are on the crystal's structure and ground state.", "The crystal lies 326 meV per atom above another structure of this formula, one from OQMD in space group Pm-3m."]}, "run_times": {"this_property": ["r²SCAN relaxation in a fixed cell, 7 runs (2 atoms, 23×23×23 k-mesh, 1 step): 7 to 21 s each on 4 vCPUs (AMD EPYC), summing to 91 s.", "r²SCAN DFPT Γ-point phonons with their ground state, 3 runs (2 atoms, 23×23×23 k-mesh): 42 to 66 s each on 16 vCPUs (AMD EPYC), summing to 2.9 min.", "Together these used 52 vCPU-minutes."]}}